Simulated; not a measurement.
{"formula": "RbN3", "space_group": "I4/mcm", "property": "Seebeck coefficient against doping and temperature", "of": {"carriers": "holes"}, "method": {"name": "Boltzmann equation at a constant relaxation time, on r²SCAN's bands with spin–orbit coupling", "program": "The DFT code and BoltzTraP2 26.3.1", "known_error": "In our only tests with gaps over 1 eV in r²SCAN, on three oxides and TiCoSb, whose gaps reach 2.2 eV, it fell short of all 14 measured coefficients, typically by a third."}, "notes": ["BoltzTraP2 interpolated the bands from 67 k-points that symmetry leaves distinct, and misses further points near the edges by about 1 meV.", "Each mass is that of one parabolic band with as many holes and the same conductivity or Seebeck coefficient.", "While one sign of carrier conducts, the coefficient depends on how the relaxation time changes with energy, and not on its length. The second set of values has scattering in proportion to the density of states, which in doped crystals missed measurements by more, nearly always falling short, and sometimes had the wrong sign.", "Doping only moves the Fermi level in the static crystal's bands, which is crude at 10²¹ per cm³. Phonon drag and polarons are left out, and whether the crystal can be so doped or so heated isn't calculated.", "The remaining notes are on the crystal's structure and ground state.", "r²SCAN makes azides too stable beside N₂. So an azide can seem stable though the real one would release energy by giving off N₂.", "The gap in r²SCAN is typically 20 to 30% too narrow, by our tests."], "caution": "Some of these results are doubtful; see the notes after them.", "values": {"net_doping_per_cm3": [1e+18, 1e+19, 1e+20, 1e+21], "seebeck_coefficient_microvolt_per_K": {"300 K": [643, 445, 255, 110], "600 K": [755, 557, 360, 177], "900 K": [814, 616, 418, 225]}, "seebeck_coefficient_with_scattering_by_density_of_states_microvolt_per_K": {"300 K": [561, 364, 174, 36], "600 K": [673, 475, 279, 103], "900 K": [744, 546, 348, 159]}, "seebeck_coefficient_by_axis_microvolt_per_K": {"a": {"300 K": [645, 447, 257, 112], "600 K": [754, 556, 359, 174], "900 K": [809, 611, 413, 219]}, "c": {"300 K": [597, 399, 205, 52], "600 K": [784, 586, 395, 256], "900 K": [910, 712, 515, 333]}}, "conductivity_over_relaxation_time_1e18_per_ohm_m_s": {"300 K": [0.011, 0.11, 1.1, 8.4], "600 K": [0.0073, 0.073, 0.72, 6.1], "900 K": [0.0046, 0.046, 0.46, 4.1]}, "conductivity_over_relaxation_time_by_axis_1e18_per_ohm_m_s": {"a": {"300 K": [0.016, 0.16, 1.6, 12], "600 K": [0.011, 0.11, 1.0, 8.9], "900 K": [0.0066, 0.066, 0.66, 5.9]}, "c": {"300 K": [0.0015, 0.015, 0.13, 0.56], "600 K": [0.00076, 0.0076, 0.074, 0.6], "900 K": [0.00067, 0.0067, 0.066, 0.64]}}, "fermi_level_below_the_valence_band_top_eV": {"300 K": [-0.13, -0.07, 0.0, 0.09], "600 K": [-0.33, -0.21, -0.09, 0.04], "900 K": [-0.57, -0.39, -0.21, -0.03]}, "conductivity_mass_in_electron_masses": {"300 K": [2.5, 2.5, 2.6, 3.3], "600 K": [3.8, 3.9, 3.9, 4.6], "900 K": [6.1, 6.1, 6.1, 6.8]}, "seebeck_mass_in_electron_masses": {"300 K": [3.2, 3.2, 3.3, 4.1], "600 K": [3.8, 3.8, 3.8, 3.9], "900 K": [4.0, 4.0, 4.0, 4.0]}, "highest_power_factor_over_relaxation_time_1e10_W_per_m_K2_s": {"300 K": 10, "600 K": 19, "900 K": 21}, "doping_at_that_power_factor_per_cm3": {"300 K": 8e+20, "600 K": 1e+21, "900 K": 1e+21}, "seebeck_coefficient_at_that_power_factor_microvolt_per_K": {"300 K": 121, "600 K": 177, "900 K": 225}, "gap_of_these_bands_eV": 4.7}, "structure": {"cell": {"a": 6.314, "c": 7.481}, "sites": [["Rb", "4a", 0, 0, 0.25], ["N", "4d", 0, 0.5, 0], ["N", "8h", 0.1318, 0.6318, 0]], "relaxed_in": "r²SCAN", "starting_structure": "a measured one from the Crystallography Open Database"}, "ground_state": {"method": "r²SCAN", "program": "dft", "energy_above_hull_meV_per_atom": 0, "magnetic_order": "none"}, "notes_on_the_results": {"notes": ["The bands have a gap of 4.70 eV, against a gap of 4.70 eV without spin–orbit coupling.", "Within 0.3 eV of their top, the valence bands have maxima at the zone-boundary point k = (0, 0, 1) (one valley) and at the zone-boundary point k = (0.5, 0.5, 0) (one valley, 0.29 eV lower). Here k is in the reciprocal axes of the conventional cell. Valleys with a barrier of under 15 meV between them count as one.", "The values without an axis are for grains of all orientations side by side. It can conduct under 5% as well along c as it does at best, so the coefficient there is of little use.", "The highest power factor is sought among the dopings of 10¹⁷ to 10²¹ per cm³ that give the coefficient the carriers' own sign, and leave the Fermi level within 0.5 eV of the gap. At 600 and 900 K it is still rising at one of those limits."]}, "run_times": {"this_property": ["r²SCAN+SOC single point with band energies, 2 runs (8 atoms, 75 k-points): 7 s (bands at 40 k-points) and 7 s (bands at 51 k-points) on 16 vCPUs (AMD EPYC).", "BoltzTraP2, band interpolation and Boltzmann transport (8 atoms, 8 bands, 67 irreducible k-points): 6 s on 4 vCPUs (AMD EPYC).", "BoltzTraP2, band interpolation and search for valleys (8 atoms, 8 bands, 67 irreducible k-points): 2 s on 4 vCPUs (Intel Xeon).", "Together these used 4.3 vCPU-minutes."]}}